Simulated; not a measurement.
{"formula": "CrO(PO4)", "space_group": "P-1", "property": "electric field gradients and quadrupole couplings", "method": {"name": "r²SCAN+U+rVV10 (U = 1 eV on Cr)", "program": "dft", "known_error": "In our tests on 74 crystals, none a known magnet or with a U, 83 quadrupole couplings lay typically 10% from the measured ones, but small ones can be far off, and in four salts with nearly degenerate d orbitals Fe's Mössbauer splittings were mostly 1.6 to 3 times too large."}, "notes": ["The gradients are for atoms at rest. Vzz is the tensor's principal value of largest size. A coupling is the size of eQVzz/h, for the isotope's tabulated quadrupole moment Q (Stone, IAEA, INDC(NDS)-0833, 2021). A site's number counts its element's sites in the structure's order.", "The gradients are those of the magnetic state, whose order, uneven filling of the orbitals or slight distortion can give a site a gradient or an asymmetry that the structure's symmetry forbids. Where it makes a site's atoms differ, the largest is given. An NQR line leaves out the hyperfine field of that order, which would split it.", "The remaining notes are on the crystal's structure and ground state.", "r²SCAN+U+rVV10 can choose the wrong magnetic order, or give one to a crystal that really has none."], "caution": "The crystal's structure or ground state is in some doubt; see the notes after the results.", "structure": {"cell": {"a": 5.147, "b": 8.042, "c": 8.753, "alpha": 106.23, "beta": 98.92, "gamma": 90.89}, "sites": [["Cr", "2i", 0.183, 0.2833, 0.4454], ["Cr", "2i", 0.2799, 0.7774, 0.0733], ["P", "2i", 0.1951, -0.0043, 0.8056], ["P", "2i", 0.2719, 0.4226, 0.1533], ["O", "2i", 0.0155, 0.6288, 0.9155], ["O", "2i", 0.0274, 0.8846, 0.2032], ["O", "2i", 0.1202, 0.821, 0.6629], ["O", "2i", 0.1411, 0.4161, 0.6071], ["O", "2i", 0.2325, 0.9469, 0.9636], ["O", "2i", 0.3322, 0.382, 0.3206], ["O", "2i", 0.32, 0.6205, 0.1944], ["O", "2i", 0.37, 0.1476, 0.4864], ["O", "2i", 0.452, 0.0666, 0.7774], ["O", "2i", 0.4589, 0.3264, 0.0487]], "relaxed_in": "r²SCAN+U+rVV10 (U = 1 eV on Cr)", "starting_structure": "a calculated one from the Alexandria database"}, "values": {"sites": {"Cr1": {"Vzz_1e21_V_per_m2": -4.61, "asymmetry": 0.61, "isotope": "53Cr", "quadrupole_coupling_size_MHz": 16.7, "highest_NQR_line_MHz": 8.85}, "Cr2": {"Vzz_1e21_V_per_m2": -6.52, "asymmetry": 0.39, "isotope": "53Cr", "quadrupole_coupling_size_MHz": 23.6, "highest_NQR_line_MHz": 12.1}, "P1": {"Vzz_1e21_V_per_m2": 3.76, "asymmetry": 0.65}, "P2": {"Vzz_1e21_V_per_m2": 2.64, "asymmetry": 0.27}, "O1": {"Vzz_1e21_V_per_m2": 10.5, "asymmetry": 0.19, "Vzz_axis": "towards a neighbouring P", "isotope": "17O", "quadrupole_coupling_size_MHz": 6.48, "highest_NQR_line_MHz": 1.93}, "O2": {"Vzz_1e21_V_per_m2": 10.1, "asymmetry": 0.38, "Vzz_axis": "at 15° to its shortest bond (to P)", "isotope": "17O", "quadrupole_coupling_size_MHz": 6.24, "highest_NQR_line_MHz": 1.82}, "O3": {"Vzz_1e21_V_per_m2": 9.24, "asymmetry": 0.09, "Vzz_axis": "at 18° to its shortest bond (to P)", "isotope": "17O", "quadrupole_coupling_size_MHz": 5.72, "highest_NQR_line_MHz": 1.71}, "O4": {"Vzz_1e21_V_per_m2": -6.68, "asymmetry": 0.18, "Vzz_axis": "at 72° to its shortest bond (to Cr)", "isotope": "17O", "quadrupole_coupling_size_MHz": 4.13, "highest_NQR_line_MHz": 1.23}, "O5": {"Vzz_1e21_V_per_m2": 9.75, "asymmetry": 0.24, "Vzz_axis": "towards a neighbouring P", "isotope": "17O", "quadrupole_coupling_size_MHz": 6.03, "highest_NQR_line_MHz": 1.79}, "O6": {"Vzz_1e21_V_per_m2": 10.8, "asymmetry": 0.41, "Vzz_axis": "at 13° to its shortest bond (to P)", "isotope": "17O", "quadrupole_coupling_size_MHz": 6.7, "highest_NQR_line_MHz": 1.95}, "O7": {"Vzz_1e21_V_per_m2": 8.83, "asymmetry": 0.25, "Vzz_axis": "at 15° to its shortest bond (to P)", "isotope": "17O", "quadrupole_coupling_size_MHz": 5.47, "highest_NQR_line_MHz": 1.62}, "O8": {"Vzz_1e21_V_per_m2": -6.31, "asymmetry": 0.5, "Vzz_axis": "at 72° to its shortest bond (to Cr)", "isotope": "17O", "quadrupole_coupling_size_MHz": 3.91, "highest_NQR_line_MHz": 1.12}, "O9": {"Vzz_1e21_V_per_m2": 9.57, "asymmetry": 0.36, "Vzz_axis": "at 17° to its shortest bond (to P)", "isotope": "17O", "quadrupole_coupling_size_MHz": 5.92, "highest_NQR_line_MHz": 1.73}, "O10": {"Vzz_1e21_V_per_m2": 11.1, "asymmetry": 0.14, "Vzz_axis": "towards a neighbouring P", "isotope": "17O", "quadrupole_coupling_size_MHz": 6.84, "highest_NQR_line_MHz": 2.04}}}, "ground_state": {"method": "r²SCAN+U+rVV10", "program": "dft", "energy_above_hull_meV_per_atom": 86, "magnetic_order": "ferromagnetic", "kind_of_order_is_decided_in_this_method": false}, "notes_on_the_results": {"notes": ["By Löwdin's projections, O1's p orbital along the axis of Vzz holds 1.53 electrons, and the two across it 1.77 each on average; O10's p orbital along the axis of Vzz holds 1.53 electrons, and the two across it 1.77 each on average; O6's p orbital along the axis of Vzz holds 1.51 electrons, and the two across it 1.75 each on average. These counts move charge from anions to cations, so they compare only between sites with like neighbours, and to about 0.03 electron. In our tests such counts followed large changes of a gradient, but not always those of about 10%.", "The remaining notes are on the crystal's structure and ground state.", "The crystal's relaxation moved far from the starting structure.", "Another structure of this formula, one from the Materials Project in space group P4/n, lies 49 meV per atom below the crystal.", "The magnetic order is undecided, since the lowest states are too close to rank with confidence.", "The electrons with a U may settle in several states, and this is the lowest that a search found in this cell.", "In our tests on oxides of tetravalent or pentavalent Cr, so narrow a gap in r²SCAN with a U was typically a quarter of HSE06's. So it may be several times too narrow, though the only one that we could set against measurement was too wide."]}, "run_times": {"this_property": ["r²SCAN+U+rVV10 single point with electric field gradients (28 atoms, 128 k-points, spin-polarised): 76 s on 16 vCPUs (Intel Xeon).", "r²SCAN+U+rVV10 single point (28 atoms, 128 k-points, spin-polarised): 2.3 min on 16 vCPUs (Intel Xeon).", "Together these used 57 vCPU-minutes."]}}